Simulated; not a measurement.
{"formula": "Fe3Ni2Rh2", "space_group": "C2/m", "property": "electric field gradients and quadrupole couplings", "method": {"name": "r²SCAN", "program": "our DFT code", "known_error": "In our tests on 74 crystals, none a known magnet or with a U, 83 quadrupole couplings lay typically 10% from the measured ones, but small ones can be far off, and in four salts with nearly degenerate d orbitals Fe's Mössbauer splittings were mostly 1.6 to 3 times too large."}, "notes": ["The gradients are for atoms at rest. Vzz is the tensor's principal value of largest size. A coupling is the size of eQVzz/h, for the isotope's tabulated quadrupole moment Q (Stone, IAEA, INDC(NDS)-0833, 2021). A site's number counts its element's sites in the structure's order.", "The gradient at Ni is less sure than the known error says. In our repeats of gradients over 0.3 × 10²¹ V/m² that passed our other checks, our DFT code's and VASP's sizes differed by over a quarter at 17 of 48 sites of Ni and 12 of 44 of Ir, against 4% of all others.", "The gradients are those of the magnetic state, whose order, uneven filling of the orbitals or slight distortion can give a site a gradient or an asymmetry that the structure's symmetry forbids. Where it makes a site's atoms differ, the largest is given. An NQR line leaves out the hyperfine field of that order, which would split it.", "The remaining notes are on the crystal's structure and ground state.", "r²SCAN puts the magnetic metals Cr, Fe and Co too low in energy beside many of their compounds, so one that has been made can seem unstable, most of all where that element is among its competing phases.", "r²SCAN can give a metal moments that are too large, or that the real one lacks, and can choose the wrong order."], "caution": "Some of these results are doubtful; see the notes after them.", "values": {"sites": {"Fe1": {"Vzz_1e21_V_per_m2": -2.62, "asymmetry": 0.9}, "Fe2": {"Vzz_1e21_V_per_m2": 1.87, "asymmetry": 0.57}, "Ni": {"Vzz_1e21_V_per_m2": -1.2, "asymmetry": 0.52, "Vzz_axis": "at 73° to its shortest bond (to Ni)", "isotope": "61Ni", "quadrupole_coupling_size_MHz": 4.69, "highest_NQR_line_MHz": 2.45}, "Rh": {"Vzz_1e21_V_per_m2": 0.96, "asymmetry": 0.82}}}, "structure": {"cell": {"a": 8.105, "b": 3.659, "c": 5.94, "beta": 100.57}, "sites": [["Fe", "2a", 0, 0, 0], ["Fe", "4i", 0.2934, 0, 0.8458], ["Ni", "4i", 0.1386, 0, 0.4307], ["Rh", "4i", 0.4172, 0, 0.284]], "relaxed_in": "r²SCAN", "starting_structure": "a calculated one from the Alexandria database"}, "ground_state": {"method": "r²SCAN", "program": "our DFT code", "energy_above_hull_meV_per_atom": 124, "magnetic_order": "ferromagnetic"}, "notes_on_the_results": {"notes": ["By Löwdin's projections, Ni's d orbitals hold 8.78 electrons, and dxy + dx²−y² − (dxz + dyz)/2 − dz² is −0.05, with z along the axis of Vzz. These counts move charge from anions to cations, so they compare only between sites with like neighbours, and to about 0.03 electron. A positive imbalance makes Vzz more positive, but uneven p orbitals, which aren't counted, often outweigh it.", "At Fe1, Fe2 and Rh, a coarser mesh of k-points may change the gradient by up to a quarter, or by 0.04 × 10²¹ V/m² where it is small.", "Where the asymmetry is near 1, Vzz's sign and axis say little.", "The remaining notes are on the crystal's structure and ground state.", "The ground state leaves out spin–orbit coupling, which is strong on Rh, and can change or remove the moments, and with them the order and any gap."]}, "run_times": {"this_property": ["Our DFT code, r²SCAN single point with electric field gradients, 2 runs (7 atoms, spin-polarised): 2.7 min (2,400 k-points) and 6.3 min (5,082 k-points) on 16 vCPUs (Intel Xeon).", "Our DFT code, r²SCAN single point (7 atoms, 1,176 k-points, spin-polarised): 95 s on 16 vCPUs (Intel Xeon).", "Together these used 2.8 vCPU-hours."]}}